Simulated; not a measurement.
{"formula": "Sr2MnHfO6", "space_group": "P4/mmm", "property": "orbital make-up of the electronic states", "method": {"name": "r²SCAN+U (U = 1.7 eV on Mn), with Löwdin's projections of the states", "program": "our DFT code", "known_error": "In our tests on eleven compounds of Cr to Ni, VASP's U, which acts on other orbitals than our DFT code's, gave the d states 1 to 9 points more of the valence edge, in one made the lowest empty state another band's, and moved the d states' centre up by up to 0.4 eV and the anion's p down by up to 0.6 in the five where those were compared, while another choice of orbitals often changes a share by 10 to 60% of itself."}, "notes": ["Our DFT code projects the states on free atoms' orbitals, made orthogonal by Löwdin's method, and our own script averages over energy, so counts and shares are approximate.", "A shell's centre is the mean energy of the middle 80% of its filled states, over all its element's atoms, and its marks are the means around their 10% and 90% points. Its count includes its share of the bonds, so a formally empty shell has one too.", "What a shell has below the lowest energy that is counted, as in the 2s bands of N, O and F, is left out, so its count can be short.", "Energies are from the valence-band top, and states are counted down to −12 eV. A shell may have gaps between its marks, so its centre is a mean and needn't be a level. Weight in a distant band can pull a mark far out, and the centre too.", "The U lowers the filled states of the shell that it acts on and raises the empty ones, so these figures depend on its size.", "The shares of the highest filled and the lowest empty state are means over any states that are degenerate with them. Those within 0.3 eV can differ, since a flatter band nearby can outweigh that state.", "The rest of the states lies in shells that aren't named, such as most elements' outer s, or in no orbital, as between the atoms. Most metals' empty p shells aren't projected on, so their neighbours' counts and shares take in part of that weight.", "The empty d shell of Sr is projected on for the shares, and not for the counts.", "The d shell of Sr is wide enough to take in part of the neighbours' states, so its weight in the filled states can be too high.", "These states are calculated without spin–orbit coupling, which would split Hf 5d.", "The remaining notes are on the crystal's structure and ground state.", "In our tests on oxides, the gap in r²SCAN with a U missed measured ones by 0.5 eV on average, and was about as often too wide as too narrow.", "r²SCAN+U can choose the wrong magnetic order, or give one to a crystal that really has none."], "caution": "The crystal's structure or ground state is in some doubt; see the notes after the results.", "values": {"filled_shells": {"Mn 3d": {"electrons_per_atom": 4.8, "centre_eV": -4.23, "lower_mark_eV": -5.3, "upper_mark_eV": -1.3}, "Hf 5d": {"electrons_per_atom": 1.8, "centre_eV": -3.27, "lower_mark_eV": -4.5, "upper_mark_eV": -1.7}, "O 2p": {"electrons_per_atom": 5.1, "centre_eV": -2.17, "lower_mark_eV": -4.5, "upper_mark_eV": -0.6}}, "shares_within_0.3_eV_of_the_valence_band_top_percent": {"O 2p": 97, "Sr 4d": 1, "the rest": 1}, "shares_within_0.3_eV_of_the_conduction_band_bottom_percent": {"Mn 3d": 76, "O 2p": 17, "the rest": 6}, "shares_of_the_highest_filled_state_percent": {"O 2p": 99, "Sr 4d": 1, "the rest": 1}, "shares_of_the_lowest_empty_state_percent": {"Mn 3d": 84, "O 2p": 9, "the rest": 7}}, "structure": {"cell": {"a": 4, "c": 7.856}, "sites": [["Sr", "2g", 0, 0, 0.2344], ["Mn", "1c", 0.5, 0.5, 0], ["Hf", "1d", 0.5, 0.5, 0.5], ["O", "2e", 0, 0.5, 0.5], ["O", "2f", 0, 0.5, 0], ["O", "2h", 0.5, 0.5, 0.2353]], "relaxed_in": "r²SCAN+U (U = 1.7 eV on Mn)", "starting_structure": "a guess, made by putting other elements into a known structure and scaling its cell"}, "ground_state": {"method": "r²SCAN+U", "program": "our DFT code", "energy_above_hull_meV_per_atom": 69, "magnetic_order": "antiferromagnetic"}, "notes_on_the_results": {"notes": ["The remaining notes are on the crystal's structure and ground state.", "The crystal lies 69 meV per atom above another structure of this formula, one built by analogy with a form of Sr₂MnMoO₆, in space group I4/m.", "The electrons with a U may settle in several states, and this is the lowest that a search found in this cell."]}, "run_times": {"this_property": ["Our DFT code, r²SCAN+U single point with density of states, 2 runs (20 atoms, 6×6×6 k-mesh, 11×11×11 k-mesh for the density of states, spin-polarised): 42 s to 2.1 min each on 16 vCPUs.", "Of these, the runs added for the analysis of the shells (methods run: r²SCAN+U) used 11 vCPU-minutes.", "Of these, the runs added for the analysis of the band edges (methods run: r²SCAN+U) used 33 vCPU-minutes.", "A calculation may also rest on runs that weren't added for it."]}}